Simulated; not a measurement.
{"formula": "WSeS", "space_group": "P-6m2", "property": "point defect", "of": {"defect": "S vacancy"}, "method": {"name": "HSE06 supercell at one k-point, with the atoms held where r²SCAN+rVV10 left them after a search in PBEsol, and corrected for its size", "program": "VASP 6.6.1, with our DFT code for the band gap and the permittivities, and pydefect 0.10.1 for the correction", "known_error": "Seven anion vacancies' levels were 0.5 eV from measured ones on average."}, "notes": ["Charges from +2 to −2 were calculated, in a supercell of 54 atoms whose images lie 9.7 Å apart. There, at one mean-value k-point, away from Γ, VASP relaxed nine defect structures with PBEsol, and then, with r²SCAN+rVV10, the best at each charge that the defect held. A relaxation stops, often at its first step in the second functional, once it is predicted to gain under 4 meV more in the first or 8 meV in the second, and that gain is counted. One that runs out of steps may have up to 50 meV left. The size correction (after Kumagai and Oba) uses a static permittivity of 6.0 to 14.1 by axis.", "The remaining notes are on the crystal's structure and ground state.", "With spin–orbit coupling a gap in r²SCAN+rVV10 is usually too narrow, so it needn't be nearer the real one than the gap without."], "caution": "The crystal's structure or ground state is in some doubt; see the notes after the results.", "values": {"host_band_gap_eV": 1.18, "stable_charges": [0, -1], "transition_levels": [{"charges": "0/-1", "above_valence_band_eV": 0.98, "below_conduction_band_eV": 0.2}]}, "structure": {"cell": {"a": 3.232, "c": 12.826}, "sites": [["W", "1a", 0, 0, 0], ["W", "1d", "1/3", "2/3", 0.5], ["Se", "2g", 0, 0, 0.3682], ["S", "2h", "1/3", "2/3", 0.1203]], "relaxed_in": "r²SCAN+rVV10", "starting_structure": "a calculated one from the Alexandria database"}, "ground_state": {"method": "r²SCAN+rVV10", "program": "our DFT code", "energy_above_hull_meV_per_atom": 13, "magnetic_order": "none"}, "notes_on_the_results": {"notes": ["VASP then ran HSE06 on two of the defect's structures and on the perfect cell, with the atoms held. Those are the states that were stable in r²SCAN or might become so, and the hybrid hasn't tested any other charge. The valence-band top is the perfect cell's highest level, moved by r²SCAN's step from its k-point to the true top, and the gap of 1.2 eV is HSE06's by our DFT code. These values leave out spin–orbit coupling, which narrows the ground state's gap by 0.11 eV.", "As the Fermi level rises through the gap, the defect's charge goes from 0 to −1. (0/−1) lies 0.98 eV above the valence-band top and 0.20 eV below the conduction-band bottom. No positive state was found to be stable in the gap.", "Counting from the valence-band top, the study from r²SCAN+rVV10's energies, in the same gap, has (0/−1) at 0.95 eV.", "At a charge of 0, its 3 nearest W (at first 2.42 Å away) move about 0.05 Å inwards. At a charge of −1, with one unpaired electron and 78% of the atoms' spin on two W, its 3 nearest W (at first 2.42 Å away) move by under 0.05 Å on average.", "The remaining notes are on the crystal's structure and ground state.", "The crystal's relaxation began in space group P3m1 with 6 atoms in the primitive cell, and ended within 0.03 Å of the higher symmetry of space group P-6m2.", "At its size, the gap in r²SCAN+rVV10 is typically 20 to 40% too narrow, by our tests, and can be under half the real one."]}, "run_times": {"this_property": ["Our DFT code, r²SCAN single point, 2 runs (6 atoms): 5 s (98 k-points) and 6 s (432 k-points) on 4 vCPUs (AMD EPYC).", "Our DFT code, r²SCAN single point with band energies, 3 runs (6 atoms): from 6 s (243 k-points, bands at 4 k-points) to 14 s (300 k-points, bands at 124 k-points) on 4 vCPUs (AMD EPYC), summing to 28 s.", "Our DFT code, HSE06 single point with band energies (6 atoms, 243 k-points, bands at 1 k-point): 45 s on 16 vCPUs (AMD EPYC).", "Our DFT code, HSE06 single point (6 atoms, 243 k-points): 25 s on 16 vCPUs (AMD EPYC).", "Our DFT code, r²SCAN DFPT Γ-point phonons, permittivity and Born charges with their ground state (6 atoms, 300 k-points, further k-points of its own for the field's response): 20 s on 16 vCPUs (AMD EPYC).", "pydefect, finite-size charge corrections, 10 runs: 2 to 3 s each on 4 vCPUs, summing to 25 s.", "Its runs, timed or not, include those on the perfect crystal, and the semilocal search for the defect's structures."]}}